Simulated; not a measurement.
{"formula": "CaGa2O4", "space_group": "P2_1/c", "property": "elastic stiffness", "method": {"name": "r²SCAN, from the stresses under strains of about 1% with the atoms relaxed, at 0 K", "program": "dft", "known_error": "In our tests of r²SCAN on semiconductors and insulators without moments, the bulk modulus was typically 6% from the measured one (167 crystals), and the shear modulus 4%, mostly too high (57)."}, "notes": ["The constants are the independent ones, in Voigt's notation, with x along a and y in the plane of a and b.", "The first three moduli are a polycrystal's, as Hill's means of Reuss's and Voigt's bounds, and they give the sound speeds and the Debye temperature. The hydrostatic bulk modulus is a single crystal's, in the limit of zero pressure. The minimum conductivity is Cahill's estimate of what vibrations alone would carry in the same solid fully disordered, at high temperature, and isn't the crystal's.", "An elastically stable crystal can still have unstable vibrations.", "The remaining notes are on the crystal's structure and ground state.", "The gap in r²SCAN is typically 20 to 30% too narrow, by our tests."], "structure": {"cell": {"a": 7.967, "b": 8.807, "c": 10.588, "beta": 94.86}, "sites": [["Ca", "4e", -0.0009, 0.2127, 0.1297], ["Ca", "4e", 0.4615, 0.236, 0.1468], ["Ga", "4e", 0.1749, 0.554, 0.1392], ["Ga", "4e", 0.2356, 0.059, 0.3698], ["Ga", "4e", 0.2898, 0.6096, 0.6177], ["Ga", "4e", 0.3011, 0.0951, 0.8907], ["O", "4e", 0.029, 0.5285, 0.825], ["O", "4e", 0.1362, 0.7426, 0.0702], ["O", "4e", 0.2085, 0.0703, 0.044], ["O", "4e", 0.2317, 0.2454, 0.2856], ["O", "4e", 0.2753, 0.0848, 0.5411], ["O", "4e", 0.2752, 0.587, 0.303], ["O", "4e", 0.3723, 0.5633, 0.7819], ["O", "4e", 0.4871, 0.6639, 0.5525]], "relaxed_in": "r²SCAN", "starting_structure": "a measured one from the Crystallography Open Database"}, "values": {"bulk_modulus_GPa": 84.1, "shear_modulus_GPa": 40.8, "young_modulus_GPa": 105, "poisson_ratio": 0.29, "elastically_stable": true, "elastic_constants_GPa": {"C11": 116, "C12": 50.3, "C13": 58.3, "C22": 146, "C23": 56.1, "C33": 179, "C44": 35.1, "C55": 44.9, "C66": 37.1, "C15": 2.4, "C25": -7.0, "C35": 8.7, "C46": 5.8}, "density_g_per_cm3": 4.37, "hydrostatic_bulk_modulus_GPa": 82.6, "bulk_modulus_bounds_GPa": [82.6, 85.6], "shear_modulus_bounds_GPa": [39.8, 41.8], "universal_anisotropy_index": 0.3, "bulk_over_shear_modulus": 2.06, "young_moduli_along_x_y_z_GPa": [88.9, 115, 140], "linear_compressibilities_along_x_y_z_per_TPa": [5.65, 3.93, 2.52], "longitudinal_sound_speed_km_per_s": 5.63, "transverse_sound_speed_km_per_s": 3.06, "mean_sound_speed_km_per_s": 3.41, "debye_temperature_K": 429, "minimum_lattice_thermal_conductivity_W_per_m_K": 1.2}, "ground_state": {"method": "r²SCAN", "program": "dft", "energy_above_hull_meV_per_atom": 1, "magnetic_order": "none"}, "run_times": {"this_property": ["r²SCAN relaxation in a fixed cell for the elastic constants, 9 runs (56 atoms, 36 k-points): from 38 s (4 steps) to 1.7 min (5 steps) on 16 vCPUs (AMD EPYC), summing to 10 min."]}}